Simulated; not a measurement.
{"formula": "C28H18Br4CoF2N2O2", "space_group": "C2", "property": "effective masses", "method": {"name": "r²SCAN+rVV10 without spin–orbit coupling or phonons, as the bare bands' conductivity masses, averaged over each edge's carriers at 300 K", "program": "The DFT code and BoltzTraP2 26.3.1"}, "notes": ["A carrier's mass is the harmonic mean over directions.", "The distance to the next band is the least at one k-point, among the states within 0.1 eV of the edge.", "A density-of-states mass is that of one band with both spins which would hold as many carriers.", "The moments are held in their order, which a real crystal may have lost at 300 K. Another order, even of nearly the same energy, can halve or double a heavy mass.", "Values are capped at 50 mₑ. A heavier mass is only rough, and the interpolation's noise can make it far too light.", "Coordinates of k are in the reciprocal axes of the conventional cell.", "The remaining notes are on the crystal's structure and ground state.", "Without a U, the gap in r²SCAN+rVV10 of a compound with moments on an open d shell can be several times too narrow.", "r²SCAN+rVV10 can choose the wrong magnetic order, or give one to a crystal that really has none."], "caution": "Some of these results are doubtful; see the notes after them.", "structure": {"cell": {"a": 14.761, "b": 9.187, "c": 11.182, "beta": 122.08}, "sites": [["N", "4c", 0.0331, 0.0093, 0.8688], ["H", "4c", 0.0159, 0.0909, 0.3322], ["H", "4c", -0.0014, 0.3899, 0.6374], ["H", "4c", 0.0465, 0.2634, 0.1173], ["H", "4c", 0.0803, 0.9306, 0.3291], ["H", "4c", 0.0854, 0.649, 0.4916], ["H", "4c", 0.1424, 0.0905, 0.8266], ["H", "4c", 0.1818, 0.6364, 0.0192], ["H", "4c", 0.2008, 0.4022, 0.1444], ["H", "4c", 0.2392, 0.5057, 0.5212], ["Co", "2a", 0, 0.9142, 0], ["C", "4c", 0.051, 0.0369, 0.2784], ["C", "4c", 0.0752, 0.4213, 0.7287], ["C", "4c", 0.0815, 0.5229, 0.8259], ["C", "4c", 0.1271, 0.2362, 0.2018], ["C", "4c", 0.1301, 0.0372, 0.9042], ["C", "4c", 0.1433, 0.1232, 0.2942], ["C", "4c", 0.1687, 0.3624, 0.7504], ["C", "4c", 0.1664, 0.6714, 0.5774], ["C", "4c", 0.1785, 0.5603, 0.9428], ["C", "4c", 0.2128, 0.3151, 0.2165], ["C", "4c", 0.1854, 0.7797, 0.6738], ["C", "4c", 0.2261, 1.0003, 0.0349], ["C", "4c", 0.228, 0.9, 0.1341], ["C", "4c", 0.247, 0.0928, 0.4053], ["O", "4c", 0.1439, 0.8422, 0.1223], ["Br", "4c", 0.044, 0.6131, 0.2026], ["Br", "4c", 0.1641, 0.2287, 0.618], ["F", "4c", 0.1009, 0.8532, 0.6599]], "relaxed_in": "r²SCAN+rVV10", "starting_structure": "a measured one from the Crystallography Open Database"}, "values": {"electron_mass_mₑ": 26, "electron_masses_by_direction_mₑ": {"at 7° from [101]": 12, "at 12° from [10−1]": "over 50", "along b": "over 50"}, "electron_density_of_states_mass_mₑ": 6.6, "effective_density_of_conduction_states_at_300_K_per_cm3": 4.2e+20, "conduction_bottom_at": "zone-boundary point k = (1, 0, −0.5)", "distance_to_the_next_conduction_band_of_its_spin_eV": 0.41, "distance_to_the_conduction_bottom_of_the_other_spin_eV": 0.38, "hole_mass_mₑ": "over 50", "hole_masses_by_direction_mₑ": {"at 2° from a": "over 50", "along b": "over 50", "at 2° from the normal to the ab plane": "over 50"}, "hole_density_of_states_mass_mₑ": 12, "effective_density_of_valence_states_at_300_K_per_cm3": 9.8e+20, "valence_top_at": "Γ", "distance_to_the_next_valence_band_of_its_spin_eV": 0.44, "distance_to_the_valence_top_of_the_other_spin_eV": 0.08}, "ground_state": {"method": "r²SCAN+rVV10", "program": "dft", "energy_above_hull_meV_per_atom": 310, "magnetic_order": "ferromagnetic", "kind_of_order_is_decided_in_this_method": false}, "notes_on_the_results": {"notes": ["Electrons, whose edge lies at the zone-boundary point k = (1, 0, −0.5): 12.2 mₑ at 7° from [101], 52 at 12° from [10−1] and 70 along b, with a harmonic mean of 25.9. Their density-of-states mass, that of one band with both spins which would hold as many carriers as all their valleys do, is 6.58 mₑ. At the edge's own wavevector, the next band of its spin lies 0.47 eV higher. Among the states within 0.1 eV of the edge, that vertical distance falls to about 0.41 eV. The other spin's edge lies about 0.38 eV higher.", "Holes, whose edge lies at Γ: 120 mₑ at 2° from a, 280 along b and 890 at 2° from the normal to the ab plane, with a harmonic mean of 230. Their density-of-states mass, that of one band with both spins which would hold as many carriers as all their valleys do, is 11.5 mₑ. At the edge's own wavevector, the next band of its spin lies 0.59 eV lower. Among the states within 0.1 eV of the edge, that vertical distance falls to about 0.44 eV. The other spin's edge lies about 0.08 eV lower.", "The gap of these bands, 1.58 eV, is well under HSE06's, 2.98, but HSE06 can overstate the gaps of such compounds, so either may be the nearer.", "The remaining notes are on the crystal's structure and ground state.", "Its volume ends 6% smaller than in the measured structure from which it began. The calculation leaves out thermal and zero-point expansion.", "The magnetic order is undecided, since the lowest states are too close to rank with confidence. The spins lie 8.7 Å or more apart and hardly couple, so they would be paramagnetic at all but the lowest temperatures."], "on_the_method": {"known_error": "We have no test on magnets or on crystals of molecules or on bands as narrow as its electrons' and holes', whose masses depend strongly on the functional, and whose real carriers often hop as small polarons."}}, "run_times": {"this_property": ["r²SCAN+rVV10 single point with band energies, 4 runs (57 atoms, 60 k-points, spin-polarised): from 66 s (bands at 33 k-points) to 4.7 min (bands at 320 k-points) on 16 vCPUs, summing to 11 min.", "BoltzTraP2, band interpolation and Boltzmann transport (57 atoms, 6 bands, 74 irreducible k-points): 2 s on 4 vCPUs (AMD EPYC).", "Together these used 2.9 vCPU-hours."]}}